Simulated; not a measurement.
{"material": "Two layers of GaSe-type InTe, parallel", "series": ["Two layers of GaSe-type InTe, parallel: the biaxial strain changes", "Two layers of GaSe-type InTe, parallel: the vertical pressure changes", "One layer on GaSe-type InTe, parallel, on a common lattice: the upper layer changes", "GaSe-type InTe on one layer, parallel, on a common lattice: the lower layer changes", "Bilayers of one compound, of GaSe's type, in which one layer is the mirror image of the other: the compound changes"], "method": "Plane-wave PAW DFT in VASP, with static nuclei and a dipole correction, for a free-standing stack. It's relaxed in r²SCAN+rVV10 at 380 eV and 9×9 k-points, and again in each of rev-vdW-DF2, optB86b-vdW and LDA, on that method's own lattice. The lattice is the lone layer's. HSE06-D3(BJ) gives single points on the r²SCAN+rVV10 structures, at 350 eV and 6×6 k-points. Levels are generalised Kohn–Sham ones, on the mesh and the lines of symmetry, or for HSE06 on its mesh and at the main method's edges and valleys. Spin–orbit coupling is left out unless it's named, and starts with spin were tried in r²SCAN+rVV10. Each layer's type of structure is assumed, and it may never have been made in that form. The whole upper layer is shifted along the cell's long diagonal, and at each shift only its mean place in the plane is held. Each stacking keeps its symmetry, which in the hollows is threefold. Barriers and stresses are read from a Fourier series through those energies and slopes. Real bilayers switch by moving their walls, so the barrier gives no coercive field. The FFT grids are set by hand, so that compared runs share them, and VASP warns wherever one is under its accurate size.", "definitions": "In the eclipsed stacking the facing anions lie over each other, and the hollow ones are a third and two thirds of the cell's long diagonal from it. A stacking's letters are its planes' sites from the bottom, with capitals for the anions and a space between layers. Two layers are parallel if the sites run the same way from the first plane of each to its second. The binding energy is against the layers alone on the same lattice, per area of one interface, and a spacing is between the facing planes of atoms. The potential's step is the electrostatic potential in the vacuum above less that below, and so is positive where the dipole points up. An electron's vacuum level is that much higher below than above. The polarisation is the dipole per area, which is ε₀ times the step. The moved electrons are those that cross the middle of a gap as the layers are put together.", "known_errors": ["Against measurements, r²SCAN+rVV10's mean absolute error, as a share of their mean, is 16% for the steps of BN's and four dichalcogenides' parallel stacks of 2 to 6 layers (chiefly Wang et al., arXiv:2108.07659, and Cao et al., arXiv:2407.20303; 14 values, mostly too low; 18% in changes between like cases, with 13 of 16 the right way; mark met); 2.8% for a BN bilayer's steps up to 1.7 GPa (arXiv:2609.30491; 5 values, mostly too high; 13% in changes between like cases, with 10 of 10 the right way; mark met); 6% for the splittings at K between the layers of WSe₂ (2 values; 36% in changes between like cases, with 1 of 1 the right way; mark met); 7% for bilayers' shear modes (10 values, mostly too low; 29% in changes between like cases, with 4 of 4 the right way; mark met); 6% for their breathing modes (7 values, mostly too low; 48% in changes between like cases, with 5 of 5 the right way; mark met); 51% for a shear wall's width in WS₂ (Weston et al., arXiv:1911.12664, who don't define it; 1 value, too high; mark missed); 0.3% for hexagonal layers' lattice constants, against their bulk crystals' (11 values, mostly too high; 2.2% in changes between like cases, with 53 of 53 the right way; mark met); 1.6% for the distances between layers' middles, against their bulk crystals' (13 values, mostly too high; 3.4% in changes between like cases, with 67 of 67 the right way; mark met). The marks are our own, and were set beforehand.", "Barriers and binding energies weren't checked against measurements. In an early sample of these bilayers, the bridge's energy differs from the RPA's by 6% (40 cases, and 30% at worst) in r²SCAN+rVV10, and by 77% (40 cases, mostly above, and 124% at worst) in HSE06-D3(BJ). Neither the RPA nor HSE06-D3(BJ) has its own spacings, on which that energy depends steeply.", "The LDA has no long-range dispersion. Its binding energies in an early sample of bilayers differ from r²SCAN+rVV10's by 34% (144 cases, mostly below, and 50% at worst).", "In an early sample, Quantum ESPRESSO differs from VASP by 7% (47 cases, mostly below, and at worst −9.9 against +1.9 mV) in the step, and 11% (56 cases, mostly below, and 18% at worst) in the bridge's energy. Each such percentage is the sum of the differences' sizes over the sum of the values'. A later case can differ by more than the sample's worst.", "A Janus layer's own step differs between the codes through Quantum ESPRESSO's potentials, which were made for PBE. In one MoSSe layer its step is 11% under VASP's with PseudoDojo's and 5% over with SG15's, while harder potentials move VASP's by under 2%.", "Band edges and gaps weren't checked against measurements. These methods' gaps, HSE06's included, are usually under a free layer's quasiparticle gap."], "layers_from_the_bottom": [{"layer": "GaSe-type InTe", "structure": "of GaSe's type", "r²SCAN+rVV10": {"own_lattice_constant_A": 4.297, "strain_percent": 0.0, "size_of_its_own_step_V": 0.0}}], "symmetry": "The two hollow stackings are each other's mirror images, with the same energy and opposite dipoles. So only the first is listed, and the bridge and the eclipsed stacking have no vertical dipole.", "lattice_constant_A": {"r²SCAN+rVV10": 4.297, "rev-vdW-DF2": 4.324, "optB86b-vdW": 4.31, "LDA": 4.236}, "binding_energy_in_the_lower_hollow_meV_per_A2": {"r²SCAN+rVV10": 14.14, "LDA": 10.84}, "stackings": {"first hollow": {"sites": "AbbA BccB", "spacing_A": {"r²SCAN+rVV10": 3.381, "rev-vdW-DF2": 3.224, "optB86b-vdW": 3.223, "LDA": 3.065}, "potential's_step_mV": {"r²SCAN+rVV10": -32.8, "rev-vdW-DF2": -44.3, "optB86b-vdW": -44.2, "LDA": -56.1, "HSE06-D3(BJ)": -31.3}, "upward_force_left_on_the_upper_layer_eV_per_A_per_cell": {"HSE06-D3(BJ)": -0.13}, "electrons_moved_up_1e12_per_cm2": {"r²SCAN+rVV10": [1.07]}, "rise_of_the_mean_potential_at_the_atoms_between_the_layers_mV": {"r²SCAN+rVV10": -33.7, "rev-vdW-DF2": -45.2, "rev-vdW-DF2 with spin–orbit coupling": -45.2, "optB86b-vdW": -44.9, "LDA": -58.8, "HSE06": -31.4}, "shear_mode_of_rigid_layers_per_cm": {"r²SCAN+rVV10": 11.6, "optB86b-vdW": 12.5, "LDA": 14.2}, "breathing_mode_of_rigid_layers_per_cm": {"r²SCAN+rVV10": 19.5, "rev-vdW-DF2": 20.3, "optB86b-vdW": 20.4, "LDA": 22.6}, "gap_eV": {"r²SCAN+rVV10": 1.396, "rev-vdW-DF2": 0.905, "rev-vdW-DF2 with spin–orbit coupling": 0.824, "optB86b-vdW": 0.977, "LDA": 0.957, "HSE06": 1.733}, "valence_and_conduction_edges_against_the_vacuum_above_eV": {"r²SCAN+rVV10": [-5.33, -3.934], "rev-vdW-DF2": [-5.265, -4.36], "rev-vdW-DF2 with spin–orbit coupling": [-5.153, -4.329], "optB86b-vdW": [-5.237, -4.26], "LDA": [-5.188, -4.231], "HSE06": [-5.501, -3.768]}, "their_places": {"r²SCAN+rVV10": ["0.12 of the way from Γ to K, with 49% and 51% on the layers from the bottom", "M, with 64% and 36% on the layers from the bottom"], "rev-vdW-DF2 with spin–orbit coupling": ["0.14 of the way from Γ to M, with 47% and 53% on the layers from the bottom", "Γ, with 49% and 51% on the layers from the bottom"], "HSE06": ["0.12 of the way from Γ to K, with 49% and 51% on the layers from the bottom", "Γ, with 50% and 50% on the layers from the bottom"]}}, "bridge": {"sites": "midway between the hollows", "energy_over_the_first_hollow_meV_per_cell": {"r²SCAN+rVV10": 22.06, "LDA": 28.77, "HSE06-D3(BJ)": 40.01}, "spacing_A": {"r²SCAN+rVV10": 3.55, "LDA": 3.279}, "upward_force_left_on_the_upper_layer_eV_per_A_per_cell": {"HSE06-D3(BJ)": -0.125}}, "eclipsed": {"sites": "AbbA AbbA", "energy_over_the_first_hollow_meV_per_cell": {"r²SCAN+rVV10": 97.21, "LDA": 103.53, "HSE06-D3(BJ)": 177.48}, "spacing_A": {"r²SCAN+rVV10": 4.259, "rev-vdW-DF2": 4.137, "optB86b-vdW": 4.12, "LDA": 4.061}, "upward_force_left_on_the_upper_layer_eV_per_A_per_cell": {"HSE06-D3(BJ)": -0.093}}}, "sliding_between_the_hollows": {"change_in_the_step_from_the_first_to_the_second_mV": {"r²SCAN+rVV10": 65.6, "rev-vdW-DF2": 88.6, "optB86b-vdW": 88.3, "LDA": 112.3, "HSE06-D3(BJ)": 62.7}, "half_the_change_in_polarisation_pC_per_m": {"r²SCAN+rVV10": 0.29, "rev-vdW-DF2": 0.392, "optB86b-vdW": 0.391, "LDA": 0.497, "HSE06-D3(BJ)": 0.277}, "methods_agree_on_that_change's_sign": "yes", "barrier_from_the_lower_hollow_meV_per_cell": {"r²SCAN+rVV10": 22.06, "LDA": 28.77}, "barrier_from_the_lower_hollow_meV_per_A2": {"r²SCAN+rVV10": 1.379, "LDA": 1.851}, "largest_shear_stress_out_of_the_lower_hollow_MPa": {"r²SCAN+rVV10": 282.0, "LDA": 387.0}}, "lone_wall_between_opposite_domains": {"model": "These are worked out from each method's sliding curve and the layer's stiffness, by the continuum Frenkel–Kontorova model of two flat sheets that share the strain, and not from a cell with a wall in it. A shear wall runs along the slip, and a tensile one across it. The width is the slip over its steepest gradient.", "layer's_C11_and_C12_N_per_m": {"r²SCAN+rVV10": [50.5, 13.4], "rev-vdW-DF2": [43.7, 11.2], "optB86b-vdW": [44.5, 11.5], "LDA": [48.5, 13.1]}, "shear_wall's_energy_eV_per_nm": {"r²SCAN+rVV10": 0.662, "optB86b-vdW": 0.671, "LDA": 0.743}, "shear_wall's_width_nm": {"r²SCAN+rVV10": 3.59, "optB86b-vdW": 3.17, "LDA": 2.99}, "tensile_wall's_energy_eV_per_nm": {"r²SCAN+rVV10": 1.093, "optB86b-vdW": 1.102, "LDA": 1.231}, "tensile_wall's_width_nm": {"r²SCAN+rVV10": 5.93, "optB86b-vdW": 5.21, "LDA": 4.95}}, "r²SCAN+rVV10_along_the_long_diagonal": {"shift_from_the_eclipsed_stacking_A": [0.0, 1.241, 2.481, 3.101, 3.722], "energy_meV_per_cell": [97.21, 63.61, 0.0, 12.62, 22.06], "spacing_A": [4.259, 3.893, 3.381, 3.471, 3.55], "potential's_step_mV": [0.0, -4.7, -32.8, -20.8, 0.0]}, "r²SCAN+rVV10_structure_in_the_first_hollow": {"cell_A": [[3.7216, -2.1487, 0.0], [3.7216, 2.1487, 0.0], [0.0, 0.0, 29.0]], "fractional_positions": {"Te": "0.0000 0.0000 0.2498; 0.0000 0.0000 0.4417; 0.3333 0.3333 0.5583; 0.3333 0.3333 0.7502", "In": "0.3333 0.3333 0.2978; 0.3333 0.3333 0.3937; 0.6667 0.6667 0.6063; 0.6667 0.6667 0.7022"}}, "run_times": ["r²SCAN+rVV10 relaxation in VASP, 7 runs (4 to 8 atoms): 148 to 685 s each on 8 vCPUs (AMD EPYC, Intel Xeon).", "r²SCAN+rVV10 relaxation in VASP, 4 runs (8 atoms): 590 to 951 s each on 16 vCPUs (AMD EPYC).", "r²SCAN+rVV10 single point and bands in VASP (8 atoms): 277 s on 16 vCPUs (AMD EPYC).", "r²SCAN+rVV10 single points in VASP (8 atoms): 1,447 s on 8 vCPUs (AMD EPYC).", "rev-vdW-DF2 relaxation in VASP, 9 runs (4 to 8 atoms): 67 to 428 s each on 8 vCPUs (AMD EPYC, Intel Xeon).", "rev-vdW-DF2 single point and bands in VASP (8 atoms): 125 s on 16 vCPUs (AMD EPYC).", "rev-vdW-DF2 single point and bands with spin–orbit coupling in VASP (8 atoms): 384 s on 32 vCPUs (Intel Xeon).", "rev-vdW-DF2 single points in VASP (8 atoms): 320 s on 8 vCPUs (AMD EPYC).", "optB86b-vdW relaxation in VASP, 9 runs (4 to 8 atoms): 69 to 450 s each on 8 vCPUs (AMD EPYC).", "optB86b-vdW single point and bands in VASP (8 atoms): 121 s on 16 vCPUs (AMD EPYC).", "optB86b-vdW single points in VASP (8 atoms): 497 s on 8 vCPUs (AMD EPYC).", "LDA relaxation in VASP, 9 runs (4 to 8 atoms): 30 to 499 s each on 8 vCPUs (AMD EPYC, Intel Xeon).", "LDA single point and bands in VASP (8 atoms): 106 s on 16 vCPUs (AMD EPYC).", "LDA single points in VASP (8 atoms): 438 s on 8 vCPUs (AMD EPYC).", "HSE06-D3(BJ) single point in VASP, 3 runs (8 atoms): 598 to 1,017 s each on 32 vCPUs (AMD EPYC).", "r²SCAN+rVV10 single points with spin in VASP (8 atoms): 1,191 s on 8 vCPUs (AMD EPYC).", "r²SCAN+rVV10 single points of the layers, together and alone, in VASP (8 atoms): 595 s on 8 vCPUs (AMD EPYC)."]}